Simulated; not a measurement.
{"formula": "Cu3Ti3NbO12", "space_group": "R-3", "property": "magnetic moments under pressure", "method": {"name": "r²SCAN, from cells of slightly less and more volume with the shape and atoms relaxed, at 0 K", "program": "dft", "known_error": "In our tests of r²SCAN on three strongly magnetic metals, the net moment's fall with pressure was within 12% of the measured one in two of them, but three times too small in YFe₂, and in 29 crystals whose d ln m/d ln V was 1 or more, another meta-GGA found no magnetic order in half, and typically differed by a factor of two in the rest."}, "notes": ["The remaining notes are on the crystal's structure and ground state.", "Without a U, r²SCAN can turn an insulating oxide or halide with moments into a metal.", "r²SCAN can give a metal moments that are too large, or that the real one lacks, and can choose the wrong order."], "caution": "Some of these results are doubtful; see the notes after them.", "structure": {"cell": {"a": 10.466, "c": 6.35}, "sites": [["Cu", "9d", 0.5, 0, 0.5], ["Ti", "9e", 0.5, 0, 0], ["Nb", "3a", 0, 0, 0], ["O", "18f", 0.0144, 0.1646, 0.1727], ["O", "18f", 0.0447, 0.2697, 0.5891]], "relaxed_in": "r²SCAN", "starting_structure": "a calculated one from the Materials Project"}, "values": {"log_moment_slope_with_log_volume": 0.9, "hydrostatic_bulk_modulus_GPa": 226}, "ground_state": {"method": "r²SCAN", "program": "dft", "energy_above_hull_meV_per_atom": 53, "magnetic_order": "antiferromagnetic"}, "notes_on_the_results": {"notes": ["With 2% less and more volume (steps of 0.02 in ln V), and the shape and atoms relaxed, in the same magnetic order, the pressure changes by +4.72 and −4.31 GPa, which is a bulk modulus of 226 GPa. Each 1% of volume changes a by 0.32% and c by 0.36%.", "The integral of the spin density's size, which is 0.10 μB per atom, changes by −1.82% when squeezed and by +1.79% when stretched, so d ln m/d ln V is 0.90.", "Its elastic constants didn't settle whether the structure is mechanically stable, and these results are for it with its symmetry kept.", "The remaining notes are on the crystal's structure and ground state.", "In its magnetic order, a distortion strains the crystal by up to 1.1% and shifts atoms by up to 0.04 Å, which is averaged out in the structure that is given."]}, "run_times": {"this_property": ["r²SCAN relaxation in a fixed cell, 9 runs (38 atoms, 240 k-points, spin-polarised): from 4.3 min (1 step) to 18 min (6 steps) on 16 vCPUs, summing to 91 min."]}}